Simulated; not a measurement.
{"property": "segregation of a dopant, solute or vacancy to a planar fault", "host": "Au", "host_structure": "fcc", "fault": "coherent twin boundary on (1 1 1)", "guest": "Al on a site of Au", "series": ["Guests on sites of Au at the coherent twin boundary on (1 1 1) in fcc Au"], "definition": "A segregation energy is that of the cell with the guest at a site, less that with it at the reference, 7.2 Å from the fault's middle. A negative one means that the fault binds the guest.", "method": "r²SCAN in VASP 6.6.1, with plane waves and PAW, in a fixed periodic cell of 168 sites, in which the faults lie 17 Å apart and the guest 10.1 Å from its images. The learned potential PET-MAD, which knows no charge, relaxed 12 starts, with the guest or its neighbours pushed off each site. r²SCAN relaxed every atom, from each ideal site, with no shake to break a start's symmetry. It took the PAW files Au and Al, and our own optimiser moved the atoms. Any Bader charges are critic2's, on VASP's grid, and any moments are within the PAW spheres. The plane waves had a cutoff of 350 eV, with Gaussian smearing of 0.2 eV, and energies are taken to zero width. It was relaxed on 4×4×1 k-points, and its energy is on 6×6×2. Each final structure was run with and without spin, on the coarser mesh, and the lower state kept. PBEsol and RPBE repeated the main sites as single points on r²SCAN's structures, at 350 and 350 eV. The structures were scaled by 0.989 for PBEsol and 1.017 for RPBE, which brings the pure host to that functional's own volume. There is no spin–orbit coupling, and no vibration or temperature. Neighbours are listed out to 3.56 Å, or to 1.22 times the nearest one's distance if that is more. The clean fault's and the perfect crystal's values are from smaller cells, with their own meshes and cutoffs.", "known_errors": "No segregation energy has been checked directly. The changes that they imply in an intrinsic fault's energy missed their check against four measured alloys of Cu and Ag, with 5 to 10% of solute: all fell, as measured, but the median error was 75% (8 mJ/m²), and the three of Cu fell too far. Wider or longer cells, or denser k-meshes, moved the energies of ten substitutional solutes in nonmagnetic elemental metals by 0.005 eV (5%) on average, and at most by 0.02. Larger cells weren't tried in compounds. A search with three times the starts and no symmetry changed one of 13 cases drawn at random, none of them an interstitial, by over 0.01 eV. That was Ni in TiN, by 0.06, which can leave its site in several directions. A metal's expansion is an estimate, corrected by the finer mesh's stress and a guessed stiffness, and can differ by 0.05 Å from its relaxed structure's. Any checks and tests that are quoted were made in another program, our DFT code, on like cells. On six nonmagnetic solutes in metals, the two programs' segregation energies differed on average by 0.005 eV (6%) in r²SCAN, and 0.006 (9%) in PBEsol and RPBE.", "segregation_energy_on_the_site_nearest_the_fault's_middle_eV": {"r2SCAN": -0.016, "PBEsol": -0.025, "RPBE": -0.017}, "agreement": "The methods agree on the sign. They span 0.009, or 47% of their mean size.", "sites": [{"height_ang": 0.0, "segregation_energy_eV": {"r2SCAN": -0.016, "PBEsol": -0.025, "RPBE": -0.017}, "r2SCAN": {"without_the_guest": {"stacking": "hexagonal", "neighbours_ang": "6 Au at 2.918, 6 Au at 2.928"}, "neighbours_ang": "12 Au at 2.866", "move_off_the_site_ang": 0.0, "bader_charge_e": 1.8, "segregation_on_the_coarser_mesh_eV": -0.023}}, {"height_ang": -2.39, "segregation_energy_eV": {"r2SCAN": -0.008, "PBEsol": -0.019, "RPBE": -0.007}, "r2SCAN": {"without_the_guest": {"stacking": "cubic", "neighbours_ang": "9 Au at 2.918, 3 Au at 2.928"}, "neighbours_ang": "9 Au at 2.866, 3 Au at 2.869", "move_off_the_site_ang": 0.01, "bader_charge_e": 1.8, "segregation_on_the_coarser_mesh_eV": -0.006}}, {"height_ang": -4.78, "segregation_energy_eV": {"r2SCAN": -0.004}, "r2SCAN": {"without_the_guest": {"stacking": "cubic", "neighbours_ang": "12 Au at 2.918"}, "neighbours_ang": "6 Au at 2.863, 6 Au at 2.868", "move_off_the_site_ang": 0.0, "bader_charge_e": 1.8, "segregation_on_the_coarser_mesh_eV": -0.006}}, {"height_ang": -7.16, "role": "the reference", "stands_at_eV": 0.0, "r2SCAN": {"without_the_guest": {"stacking": "cubic", "neighbours_ang": "12 Au at 2.918"}, "neighbours_ang": "6 Au at 2.863, 6 Au at 2.867", "move_off_the_site_ang": 0.0, "bader_charge_e": 1.8}}], "change_in_the_fault's_energy_for_each_percent_of_those_sites_mJ_per_m2": {"about": "It's an estimate for dilute guests spread at random, with no segregation. One part sums the energies on the 3 atomic planes of Au nearest the fault, and is uncertain by about 0.3, from the reference alone. The other is from the clean fault's energies in our DFT code under biaxial strains of ±2%, as each per cent changes the lattice by −0.053%, taken as alike along all axes.", "r2SCAN": -1.1, "its_parts": {"from_the_sites": -0.7, "from_the_lattice": -0.4}}, "relaxation_volume_at_the_reference_from_the_cell's_pressure_r2SCAN_ang3": -2.8, "clean_fault_r2SCAN": {"energy_mJ_per_m2": 14.7, "expansion_along_the_normal_ang": 0.02, "volume_for_each_site_ang3": 17.6}, "perfect_crystal_r2SCAN": {"space_group": "Fm-3m (225)", "unstrained_cell_to_which_the_indices_refer": {"a_ang": 4.127, "b_ang": 4.127, "c_ang": 4.127, "alpha": 90.0, "beta": 90.0, "gamma": 90.0}, "bulk_modulus_at_fixed_shape_and_sites_GPa": 155}, "structures_r2SCAN": {"about": "The atoms are those nearest the guest, in Å from it, with z along the fault's normal.", "cell_ang": [[8.754, -5.054, 0.0], [0.0, 10.108, 0.0], [0.0, 0.0, 33.417]], "at_a_height_of_0.0_ang": ["Al 0.000 0.000 0.000", "Au 1.432 0.827 -2.339", "Au 1.432 0.827 2.339", "Au 0.000 -1.654 -2.339", "Au 0.000 -1.654 2.339", "Au -1.432 0.827 -2.339", "Au -1.432 0.827 2.339", "Au 1.426 2.486 0.000", "Au 2.866 -0.009 0.000", "Au -1.440 -2.478 0.000", "Au 1.440 -2.478 0.000", "Au -2.866 -0.009 0.000", "Au -1.426 2.486 0.000", "Au -2.932 -1.693 -2.399", "Au -2.932 -1.693 2.399", "Au 2.932 -1.693 -2.399", "Au 2.932 -1.693 2.399", "Au 0.000 3.386 -2.399", "Au 0.000 3.386 2.399", "Au 4.370 2.523 0.000", "Au 0.000 -5.046 0.000", "Au -4.370 2.523 0.000", "Au -1.456 -0.840 -4.761", "Au -1.456 -0.840 4.761", "Au 1.456 -0.840 -4.761", "Au 1.456 -0.840 4.761", "Au 0.000 1.681 -4.761", "Au 0.000 1.681 4.761", "Au 2.912 3.366 -2.389", "Au 2.912 3.366 2.389"], "at_the_reference": ["Al 0.000 0.000 0.000", "Au -1.432 -0.827 2.336", "Au 1.432 -0.827 2.336", "Au 0.000 1.654 2.336", "Au 1.432 0.827 -2.337", "Au 0.000 -1.654 -2.337", "Au -1.432 0.827 -2.337", "Au 1.434 2.483 0.000", "Au 2.867 0.000 0.000", "Au -1.434 -2.483 0.000", "Au 1.434 -2.483 0.000", "Au -2.867 0.000 0.000", "Au -1.434 2.483 0.000", "Au 2.936 1.695 2.394", "Au -2.935 -1.695 -2.395", "Au 0.000 -3.390 2.394", "Au 2.935 -1.695 -2.395", "Au -2.936 1.695 2.394", "Au 0.000 3.390 -2.395", "Au 1.456 0.840 4.753", "Au -4.368 -0.836 2.374", "Au -2.908 -3.365 2.374", "Au 0.000 -1.681 4.753", "Au 2.908 -3.365 2.374", "Au 4.368 -0.836 2.374", "Au -1.460 4.201 2.374", "Au -1.456 0.840 4.753", "Au 1.460 4.201 2.374", "Au 2.909 3.365 -2.374", "Au 4.368 0.836 -2.374"]}, "run_times": ["r²SCAN relaxation of the perfect crystal, in VASP (1 atoms): 424 s on 16 vCPUs (AMD EPYC).", "r²SCAN relaxation of a fault, with single points of it and of the perfect crystal, in VASP (14 atoms): 2,223 s on 32 vCPUs (AMD EPYC).", "a search of a guest's sites and forms on the learned potential PET-MAD (168 atoms): 43 s on 16 vCPUs (AMD EPYC).", "r²SCAN runs of the wide cell without a guest, in VASP, 2 runs (168 atoms): 5,114 to 20,557 s each on 32 vCPUs (AMD EPYC).", "r²SCAN relaxation and single point of a guest at one site, in VASP, 4 runs (168 atoms): 9,705 to 18,214 s each on 32 vCPUs (AMD EPYC, Intel Xeon).", "PBEsol search for the perfect crystal's volume, in VASP (1 atoms): 59 s on 16 vCPUs (Intel Xeon).", "PBEsol single points on r²SCAN's structures, in VASP, 3 runs (168 atoms): 5,445 to 8,346 s each on 32 vCPUs (AMD EPYC, Intel Xeon).", "RPBE search for the perfect crystal's volume, in VASP (1 atoms): 77 s on 16 vCPUs (Intel Xeon).", "RPBE single points on r²SCAN's structures, in VASP, 3 runs (168 atoms): 4,143 to 9,171 s each on 32 vCPUs (AMD EPYC)."]}